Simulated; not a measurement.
{"formula": "CaScAl4", "space_group": "F-43m", "property": "plasma frequency and Fermi velocity", "method": {"name": "r²SCAN", "program": "The DFT code and BoltzTraP2 26.3.1", "known_error": "In our tests on 28 metals, its plasma frequencies missed the measured ones by 13% in the median and were mostly too high, most of all in the magnets Fe and FeSn, at 1.7 and 2.6 times the measured."}, "notes": ["BoltzTraP2 interpolated the bands from 72 irreducible k-points. The sums over the Fermi surface are at 300 K, without spin–orbit coupling. The plasma frequency is Drude's, unscreened. All electrons are taken to have one mean free path λ, which isn't calculated. Correlations that make electrons heavier are left out."], "values": {"plasma_frequency_eV": 4.49, "rms_fermi_velocity_1e5_m_per_s": 5.24, "resistivity_times_mean_free_path_1e-16_ohm_m2": 13.8}, "structure": {"cell": {"a": 7.761}, "sites": [["Ca", "4a", 0, 0, 0], ["Sc", "4c", 0.25, 0.25, 0.25], ["Al", "16e", 0.6246, 0.6246, 0.6246]], "relaxed_in": "r²SCAN", "starting_structure": "a calculated one from the Alexandria database"}, "ground_state": {"method": "r²SCAN", "program": "dft", "energy_above_hull_meV_per_atom": 45, "magnetic_order": "none"}, "notes_on_the_results": {"notes": ["On their own k-mesh, these sums have 0.55 states per eV and atom at the Fermi level."]}, "run_times": {"this_property": ["r²SCAN single point with band energies, 3 runs (6 atoms, 7×7×7 k-mesh): from 7 s (bands at 72 k-points) to 17 s (bands at 320 k-points) on 4 vCPUs (AMD EPYC), summing to 32 s.", "BoltzTraP2, band interpolation and Boltzmann transport, 2 runs (6 atoms, 4 bands): 7 s (72 irreducible k-points) and 8 s (35 irreducible k-points) on 4 vCPUs (Intel Xeon).", "Together these used 3.1 vCPU-minutes."]}}